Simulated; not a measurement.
{"formula": "CsSrVO4", "space_group": "P2_1/m", "property": "elastic stiffness", "method": {"name": "r²SCAN, from the stresses under strains of about 1% with the atoms relaxed, at 0 K", "program": "dft", "known_error": "In our tests of r²SCAN on semiconductors and insulators without moments, the bulk modulus was typically 6% from the measured one (167 crystals), and the shear modulus 4%, mostly too high (57)."}, "notes": ["The constants are the independent ones, in Voigt's notation, with x along a and y in the plane of a and b.", "The remaining notes are on the crystal's structure and ground state.", "In a chromate or an alkali metal's vanadate, the gap in r²SCAN can be too wide, as four were by 15 to 23% in our tests."], "structure": {"cell": {"a": 6.13, "b": 5.992, "c": 7.959, "beta": 106.5}, "sites": [["Cs", "2e", 0.2117, 0.25, 0.4321], ["Sr", "2e", 0.2768, 0.25, 0.948], ["V", "2e", 0.7374, 0.25, 0.8391], ["O", "2e", 0.9061, 0.25, 0.7006], ["O", "2e", 0.9155, 0.25, 0.0461], ["O", "4f", 0.4405, 0.5231, 0.1859]], "relaxed_in": "r²SCAN", "starting_structure": "a calculated one from the Alexandria database"}, "values": {"bulk_modulus_GPa": null, "shear_modulus_GPa": null, "young_modulus_GPa": null, "poisson_ratio": null, "elastically_stable": false, "elastic_constants_GPa": {"C11": 75.2, "C12": 14.5, "C13": 16.5, "C22": 41.1, "C23": 15.6, "C33": 46.1, "C44": 6.4, "C55": 11.4, "C66": -8.9, "C15": -8.5, "C25": -0.4, "C35": -2.9, "C46": -2.5}, "density_g_per_cm3": 3.97}, "ground_state": {"method": "r²SCAN", "program": "dft", "energy_above_hull_meV_per_atom": 22, "magnetic_order": "none"}, "notes_on_the_results": {"notes": ["The crystal is mechanically unstable, and has no moduli: a strain in the proportions ε₄ = 0.2, ε₆ = 1 lowers its energy."]}, "run_times": {"this_property": ["r²SCAN relaxation in a fixed cell for the elastic constants, 9 runs (14 atoms, 72 k-points): from 8 s (3 steps) to 21 s (5 steps) on 16 vCPUs (Intel Xeon), summing to 2.5 min."]}}